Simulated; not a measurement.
{"formula": "Fe3Pt", "space_group": "Pmmm", "property": "relaxed structure and formation energy", "method": {"name": "r²SCAN", "program": "dft", "known_error": "On magnetic metals in our tests, it missed measured formation enthalpies by 0.08 eV per atom and volumes by 2% on average. Its competing phases and elements may have used any of our builds. Put on one zero, their energies agreed within 0.13 meV per atom in nine of ten, but about one magnetic run in fifty ended in another state."}, "notes": ["A learned potential took the relaxation's first steps, and DFT finished it. No distortion of lower symmetry was looked for, except any that an order of spins or orbitals brings, so the crystal may be unstable against one.", "The values with spin–orbit coupling rest on a further run, with no atom moved and the spins started along c. All the others leave it out.", "The hull is built from a list of measured and predicted phases of these elements, in the same method. Most of those were relaxed by a learned potential and then loosely by DFT, which in a few left the potential's cell as it was.", "In our tests the cohesive energies of 22 transition metals missed by 0.4 eV per atom on average, and a compound carries its elements' errors in proportion.", "The states at the Fermi level are averaged over about 0.1 eV.", "A label such as Fe1 counts that element's sites, in the structure's order.", "The formation energy is relative to ferromagnetic bcc Fe and fcc Pt.", "r²SCAN puts the magnetic metals Cr, Fe and Co too low in energy beside many of their compounds, so one that has been made can seem unstable, most of all where that element is among its competing phases. In our tests, the formation energies of CoSb, Co₂P, Zr₂Co, HfCo₂, FeGe, FeSi and Cr₃Si lay about 0.1 to 0.2 eV per atom above measured ones, but those of Pt's alloys with Cr or Fe (CrPt₃, FePt, FePt₃ and Fe₃Pt) lay about as far below.", "r²SCAN can give a metal moments that are too large, or that the real one lacks, and can choose the wrong order."], "caution": "Some of these results are doubtful; see the notes after them.", "structure": {"cell": {"a": 2.804, "b": 3.16, "c": 5.853}, "sites": [["Fe", "1a", 0, 0, 0], ["Fe", "2t", 0.5, 0.5, 0.2338], ["Pt", "1c", 0, 0, 0.5]], "relaxed_in": "r²SCAN", "before_relaxation": {"source": "a calculated one from the Alexandria database", "space_group": "P2/m", "cell": {"a": 2.614, "b": 4.1, "c": 4.994, "beta": 101.94}, "sites": [["Fe", "1a", 0, 0, 0], ["Fe", "2n", 0.2185, 0.5, 0.7648], ["Pt", "1g", 0.5, 0, 0.5]]}}, "values": {"formation_energy_eV_per_atom": -0.176, "energy_above_hull_meV_per_atom": 31, "cohesive_energy_eV_per_atom": 5.09, "band_gap_eV": 0.0, "states_at_fermi_level_per_eV_per_atom": 0.54, "unenhanced_sommerfeld_coefficient_mJ_per_K2_per_mol_of_atoms": 1.28, "density_g_per_cm3": 11.61, "volume_Å3_per_atom": 12.96, "magnetic_order": "ferromagnetic", "kind_of_order_is_decided_in_this_method": true, "net_moment_μB_per_formula_unit": 9.27, "formation_energy_with_spin_orbit_eV_per_atom": -0.17, "band_gap_with_spin_orbit_eV": 0.0, "states_at_fermi_level_with_spin_orbit_per_eV_per_atom": 0.56, "dimensions_of_bonding": 3, "is_polar": false, "nearest_neighbours_Å": {"Fe–Fe": 2.52, "Fe–Pt": 2.62}, "neighbours": {"Fe1": "10 Fe (8 at 2.52 and 2 at 2.80 Å) and 2 Pt at 2.93 Å", "Fe2": "7 Fe (4 at 2.52, 1 at 2.74 and 2 at 2.80 Å) and 4 Pt at 2.62 Å", "Pt": "10 Fe (8 at 2.62 and 2 at 2.93 Å) and 2 Pt at 2.80 Å"}, "lowest_mixture_of_other_formulas": [{"formula": "Fe5Pt", "space_group": "Cmmm", "share_of_atoms": 0.75, "formation_energy_eV_per_atom": -0.16, "structure_is_from": "Alexandria"}, {"formula": "FePt", "space_group": "P4/mmm", "share_of_atoms": 0.25, "formation_energy_eV_per_atom": -0.341, "structure_is_from": "the Materials Project"}], "energy_above_that_mixture_meV_per_atom": 29}, "measured": ["Measured on Fe3Pt (Cu3Au (L1_2) type, ordered, Pm-3m): saturation moment per atom 2.2 μB (extrapolated to 0 K, magnetization).", "Measured on Fe0.75Pt0.25 (Pm-3m): saturation moment per atom 2.15 μB.", "Measured on Fe3Pt (Cu3Au type, Pm-3m): saturation moment per atom 2.24 μB (0 K, ordered state).", "Measured on Fe3Pt (Pm-3m): volume 14.49 Å³/atom (diffraction).", "Measured on Fe3Pt (Pm-3m): volume 12.97 Å³/atom (diffraction)."], "notes_on_the_results": {"notes": ["The crystal's relaxation moved far from the starting structure.", "The crystal's relaxation began in space group P2/m with 4 atoms in the primitive cell, and ended within 0.03 Å of the higher symmetry of space group Pmmm.", "The crystal lies 31 meV per atom above another structure of this formula, one from Alexandria in space group Pm-3n. That structure has a formation energy of −0.207 eV per atom and 13.2 Å³ per atom, and is listed with 8 atoms in its primitive cell. On its own mesh of k-points, that structure's gap is zero in r²SCAN.", "Another structure of this formula, a measured one (COD 1523353) in space group Pm-3m, lies 21 meV per atom above the crystal."]}, "run_times": {"relaxation_and_ground_state": ["The learned potential PET-OMat, first guess at the structure, which DFT may not use (4 atoms): 9 s on 4 vCPUs (AMD EPYC).", "r²SCAN single point, 36 runs: from 13 s (4 atoms, 616 k-points, light settings) to 75 s (8 atoms, 7×7×7 k-mesh, spin-polarised, light settings) on 4 vCPUs (Intel Xeon), summing to 17 min.", "r²SCAN single point, 6 runs (8 atoms, spin-polarised): from 14 s to 33 s (both of those: 792 k-points) on 16 vCPUs (Intel Xeon), summing to 2.1 min.", "r²SCAN relaxation, 8 runs (spin-polarised): from 12 s (4 atoms, 720 k-points, 7 steps) to 47 s (8 atoms, 360 k-points, 8 steps) on 16 vCPUs, summing to 4.1 min.", "r²SCAN single point with band energies (4 atoms, 3,840 k-points, bands at 632 k-points, spin-polarised): 19 s on 16 vCPUs (Intel Xeon).", "r²SCAN single point with density of states (4 atoms, 2,744 k-points, spin-polarised): 19 s on 16 vCPUs (Intel Xeon).", "r²SCAN+SOC single point with density of states (4 atoms, 2,744 k-points): 48 s on 16 vCPUs (Intel Xeon).", "Together these used 3.2 vCPU-hours."]}}